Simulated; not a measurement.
{"formula": "RuCuZn2", "space_group": "Fm-3m", "property": "optical response and colour of a metal", "method": {"name": "r²SCAN", "program": "dft", "known_error": "In our tests on 21 metals, its reflectance near 633 nm missed the measured one by 4 percentage points in the median, but by 19 to 28 in copper, TiN and AuAl₂, and in an earlier test by 38 in VN."}, "notes": ["The spectrum is that of independent particles, without local fields or spin–orbit coupling. The free electrons' damping isn't calculated, but taken as 0.1 eV. The transitions between bands are smeared by 0.1 eV, and their lifetimes, which would smooth peaks and dips, are left out.", "A reflectance is a flat surface's at normal incidence, and the colour is that of its mirror reflection in daylight. They and ε are means over polarisations. The film is free-standing and has that mean ε, and the sunlight is AM1.5G. The sphere is far smaller than the wavelength, and a value for a range is a mean over photon energy.", "r²SCAN puts the filled d bands of Cu too high, so any transitions from them begin too low, in a true metal by some tenths of an eV.", "The lowest plasmon is taken as the first energy at which ε₁ rises through zero with an ε₂ under 2, or under 5 if that zero is sharp. The strongest peak of energy loss can lie far higher. Over 8 eV ε₁ often grazes zero, so the plasmon can be many eV wide, and another zero could have counted. Its energy hasn't been tested against measurement."], "structure": {"cell": {"a": 5.904}, "sites": [["Ru", "4a", 0, 0, 0], ["Cu", "4b", 0.5, 0.5, 0.5], ["Zn", "8c", 0.25, 0.25, 0.25]], "relaxed_in": "r²SCAN", "starting_structure": "a calculated one from the Alexandria database"}, "values": {"unscreened_plasma_energy_of_free_electrons_eV": 5.09, "lowest_plasmon_eV": 13.88, "interband_onset_eV": null, "reflectance_percent": {"450 nm": 48, "550 nm": 48, "633 nm": 53, "650 nm": 55}, "permittivity_at_633_nm": {"ε1": -3.0, "ε2": 15}, "interband_ε2": {"0.5 eV": 33, "0.75 eV": 44, "1 eV": 35, "1.25 eV": 23, "1.5 eV": 17, "2 eV": 14, "3 eV": 10, "5 eV": 7.2}, "plasmonic_quality_−ε1/ε2_at_633_nm": 0.2, "colour_CIELAB": {"L*": 75, "a*": 3, "b*": 2, "C*": 3}, "sunlight_absorbed_by_an_opaque_piece_percent": 42, "daylight_through_a_10_nm_film_percent": 32, "absorption_of_a_small_sphere_in_water_um2_per_um3": {"400 to 700 nm": 20, "700 to 1350 nm": 6.3}, "mean_interband_ε2_from_800_to_2500_nm": 31}, "ground_state": {"method": "r²SCAN", "program": "dft", "energy_above_hull_meV_per_atom": 85, "magnetic_order": "none"}, "notes_on_the_results": {"notes": ["The mean ε₁ first rises through zero at 2.53 eV, but with an ε₂ of 13 that is too damped to count as a plasmon. The lowest zero that is sharp, or has little loss, is the plasmon at 13.88 eV.", "Up to 8 eV, the mean ε₂ of the transitions between bands has local peaks of 44 at 0.8 eV, 11 at 5.4 eV and 12 at 7.1 eV. It is already over 1 at 0.3 eV, the lowest energy that is looked at, so no onset is given. A clear window, in which it stays under 1 just above the plasmon, is looked for only where the plasmon lies under 5 eV.", "Between 0.5 and 5 eV, a small sphere of it in water absorbs with its most prominent peak at 4.38 eV, where its cross-section for each volume is 47 μm² per μm³ and ε is 1.3 + 6.5i. The sphere's plasmon needs ε₁ near −3.5 and a small ε₂.", "The remaining notes are on the crystal's structure and ground state.", "The crystal lies 85 meV per atom above another structure of this formula, one from Alexandria in space group P4/mmm."]}, "run_times": {"this_property": ["r²SCAN single point with independent-particle optics (4 atoms, 11×11×11 k-mesh, 54 bands, k·p interpolation between the k-points): 36 s on 4 vCPUs (Intel Xeon)."]}}